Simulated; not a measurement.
{"material": "amorphous Sr₀.₆Si₀.₄O₁.₄ on Si", "family": "amorphous insulators on silicon, germanium and other cubic channels", "design": {"channel": "Si", "host": "Sr", "guest": "Si", "share": 0.4, "nitrogen": 0}, "what": "one periodic stack of amorphous Sr₀.₆Si₀.₄O₁.₄ and Si(001), with two interfaces", "formula": "Sr30O86Si108", "method": "A stack is periodic, with two abrupt interfaces on Si(001), and has no native oxide, interlayer, hydrogen or fixed charge. The insulator has just enough extra anions to take the electrons of the faces' cut bonds. The insulator was melted and quenched between the faces by the learned potential PET-MAD, with every mass set to 25 u, under restraints that keep the channel whole, its back bonds free of anions, the anions apart and the film unpolarised. Then r²SCAN relaxed it for up to about eight steps at one k-point, with the channel's inner planes held, and lined up the two sides by the potentials at their atoms. The insulator's edges are medians over 6 cells of the glass alone, which PET-MAD quenched and r²SCAN relaxed. They are from PBE0 with 1/ε∞ of exact exchange, in one snapshot of PET-MAD's zero-point and 300 K vibrations. The channel's edges are HSE06's at r²SCAN's lattice, with the valence edge raised as spin–orbit coupling raises r²SCAN's. The code is our DFT code, but for the channel's lattice and spin–orbit shift and the glass's ε∞, which are VASP's.", "check_against_measurements": {"summary": "This method failed its check, against internal photoemission from one group on 12 channels and photoemission from seven groups on silicon. Between channels, a change in the insulator's conduction edge over the channel's valence edge was 0.68 eV off (root mean square), where 0.5 was allowed and predicting no change gives 0.70. A change of insulator was 0.69 eV off for electrons, against 0.64, and 0.87 for holes, against 0.92. Without silica, both were about twice as far off as predicting no change. Against internal photoemission, the conduction edges of insulators other than silica lay 0.5 eV too low on silicon, on average, and 0.5 eV too high on germanium. Barriers for holes were 0.7 eV too high on average, and Al₂O₃'s and HfO₂'s on silicon 0.9 to 2.3 eV too high. Nine of the alloy channels weren't compared, SiGe among them. The channel's gap, which the barrier for electrons subtracts, is unchecked, as are the density, the permittivity and the bonds.", "properties": {}}, "caveats": ["The potential feels no long-range field, and it sets where the ions near the interface end up, and so the interface's dipole. Melting eight pairs again in r²SCAN moved their mean barriers by up to 0.7 eV, and the standard errors leave that out.", "A stack has a gap if r²SCAN gives it over 0.3 eV at its one k-point. The others are averaged in, and the mean is unsound if they are the majority.", "By our own rule, a cell is partly crystallised if its cations' strongest Bragg peak is over half a perfect crystal's. Glassy ones have 0.15 to 0.4 of it, and some lie between.", "The hybrid's gaps of these glasses can miss those of real films by about 2 eV either way. Silica's is 9.9 eV against a measured 8.9 (Afanas'ev and Stesmans, 2000)."], "this_stack": {"electron_barrier_ev": 1.128, "hole_barrier_ev": 4.129, "r2scan_gap_at_one_k_point_ev": 1.159}, "mean_of_all_stacks": {"electron_barrier_ev": 1.841, "hole_barrier_ev": 3.411, "percent_with_a_gap": 100.0}, "partly_crystallised": false, "strongest_bragg_peak_of_the_cations": 0.174, "mean_atom_of_the_channel_faces": {"bonds_to_insulator_anions": 2.0, "bonds_to_insulator_cations": 0.0, "bonds_along_the_face": 0.0, "share_with_under_four_bonds": 0.0}, "largest_force_left_ev_angstrom": 0.26, "quench_ps": 13.8, "structure_from_learned_potential": {"lattice_angstrom": [[10.88, 0.0, 0.0], [0.0, 10.88, 0.0], [0.0, 0.0, 34.812]], "sites_fractional": [["Si", 0.0316, 0.0217, 0.3949], ["Si", 0.2283, 0.2396, 0.3913], ["Si", 0.9761, 0.4773, 0.3916], ["Si", 0.2683, 0.7688, 0.3946], ["Si", 0.4824, 0.9756, 0.3965], ["Si", 0.7659, 0.2624, 0.3867], ["Si", 0.5253, 0.5215, 0.3894], ["Si", 0.724, 0.738, 0.3876], ["Si", 0.123, 0.3784, 0.3519], ["Si", 0.3789, 0.126, 0.3565], ["Si", 0.1318, 0.8785, 0.3532], ["Si", 0.3726, 0.6263, 0.3538], ["Si", 0.6255, 0.3759, 0.3501], ["Si", 0.8803, 0.1167, 0.3531], ["Si", 0.6167, 0.8794, 0.3508], ["Si", 0.8756, 0.6278, 0.352], ["Si", 0.9994, 0.2481, 0.313], ["Si", 0.2547, 0.004, 0.3138], ["Si", 0.0034, 0.7536, 0.3138], ["Si", 0.2506, 0.5018, 0.3136], ["Si", 0.4979, 0.2486, 0.3137], ["Si", 0.7504, 0.9992, 0.3132], ["Si", 0.4964, 0.7489, 0.3125], ["Si", 0.7517, 0.5021, 0.312], ["Si", 0.125, 0.125, 0.2735], ["Si", 0.375, 0.375, 0.2735], ["Si", 0.125, 0.625, 0.2735], ["Si", 0.375, 0.875, 0.2735], ["Si", 0.625, 0.125, 0.2735], ["Si", 0.875, 0.375, 0.2735], ["Si", 0.625, 0.625, 0.2735], ["Si", 0.875, 0.875, 0.2735], ["Si", 0.0, 0.0, 0.2344], ["Si", 0.25, 0.25, 0.2344], ["Si", 0.0, 0.5, 0.2344], ["Si", 0.25, 0.75, 0.2344], ["Si", 0.5, 0.0, 0.2344], ["Si", 0.75, 0.25, 0.2344], ["Si", 0.5, 0.5, 0.2344], ["Si", 0.75, 0.75, 0.2344], ["Si", 0.125, 0.375, 0.1953], ["Si", 0.375, 0.125, 0.1953], ["Si", 0.125, 0.875, 0.1953], ["Si", 0.375, 0.625, 0.1953], ["Si", 0.625, 0.375, 0.1953], ["Si", 0.875, 0.125, 0.1953], ["Si", 0.625, 0.875, 0.1953], ["Si", 0.875, 0.625, 0.1953], ["Si", 0.0, 0.25, 0.1563], ["Si", 0.25, 0.0, 0.1563], ["Si", 0.0, 0.75, 0.1563], ["Si", 0.25, 0.5, 0.1563], ["Si", 0.5, 0.25, 0.1563], ["Si", 0.75, 0.0, 0.1563], ["Si", 0.5, 0.75, 0.1563], ["Si", 0.75, 0.5, 0.1563], ["Si", 0.125, 0.125, 0.1172], ["Si", 0.375, 0.375, 0.1172], ["Si", 0.125, 0.625, 0.1172], ["Si", 0.375, 0.875, 0.1172], ["Si", 0.625, 0.125, 0.1172], ["Si", 0.875, 0.375, 0.1172], ["Si", 0.625, 0.625, 0.1172], ["Si", 0.875, 0.875, 0.1172], ["Si", 0.0069, 0.9926, 0.0779], ["Si", 0.2465, 0.2575, 0.0774], ["Si", 0.9961, 0.5029, 0.0771], ["Si", 0.2541, 0.7501, 0.0772], ["Si", 0.4972, 0.002, 0.0778], ["Si", 0.755, 0.2493, 0.0781], ["Si", 0.5021, 0.4963, 0.0777], ["Si", 0.7494, 0.7553, 0.0774], ["Si", 0.1168, 0.3777, 0.0363], ["Si", 0.3805, 0.1389, 0.0395], ["Si", 0.1428, 0.8831, 0.0359], ["Si", 0.3724, 0.6157, 0.0387], ["Si", 0.6408, 0.3837, 0.0384], ["Si", 0.8785, 0.1151, 0.0407], ["Si", 0.6175, 0.8752, 0.0378], ["Si", 0.8853, 0.6426, 0.0378], ["Si", 0.0126, 0.2227, 0.0005], ["Si", 0.25, 0.037, 0.9966], ["Si", 0.033, 0.7466, 0.9965], ["Si", 0.2261, 0.5179, 0.9971], ["Si", 0.5323, 0.2394, 0.0017], ["Si", 0.7339, 0.0147, 1.0], ["Si", 0.5082, 0.7264, 0.9996], ["Si", 0.7397, 0.5425, 0.9997], ["O", 0.0445, 0.2961, 0.8202], ["O", 0.7097, 0.8461, 0.7938], ["O", 0.465, 0.6229, 0.6067], ["Sr", 0.8123, 0.7595, 0.7294], ["Sr", 0.8255, 0.0408, 0.7797], ["O", 0.6287, 0.6402, 0.9891], ["O", 0.9298, 0.4259, 0.7701], ["O", 0.4499, 0.1095, 0.6296], ["O", 0.0988, 0.1508, 0.8831], ["O", 0.8659, 0.5171, 0.8708], ["Sr", 0.3009, 0.2451, 0.7382], ["Si", 0.5164, 0.4801, 0.4784], ["O", 0.5104, 0.6152, 0.497], ["O", 0.4882, 0.472, 0.4319], ["Sr", 0.9312, 0.9092, 0.6223], ["Sr", 0.5068, 0.9191, 0.7496], ["Sr", 0.739, 0.3048, 0.941], ["O", 0.5299, 0.8818, 0.5501], ["Sr", 0.1041, 0.7756, 0.8265], ["O", 0.4965, 0.1882, 0.5453], ["O", 0.0588, 0.6568, 0.8876], ["O", 0.2499, 0.2503, 0.5626], ["O", 0.1922, 0.8657, 0.723], ["O", 0.7845, 0.7654, 0.5179], ["Sr", 0.6181, 0.0513, 0.5875], ["Sr", 0.8436, 0.3321, 0.6072], ["Si", 0.1144, 0.292, 0.5438], ["O", 0.6871, 0.8322, 0.8755], ["O", 0.1106, 0.2441, 0.6904], ["O", 0.0385, 0.374, 0.5734], ["Sr", 0.5367, 0.9545, 0.9334], ["Sr", 0.792, 0.3642, 0.8272], ["Sr", 0.9753, 0.7379, 0.4395], ["O", 0.8051, 0.1621, 0.5108], ["Sr", 0.0584, 0.5911, 0.6106], ["Sr", 0.9803, 0.032, 0.9324], ["O", 0.2854, 0.8387, 0.8637], ["Sr", 0.3185, 0.0589, 0.8389], ["O", 0.3825, 0.4106, 0.4924], ["O", 0.8893, 0.707, 0.6605], ["O", 0.6324, 0.1271, 0.99], ["Si", 0.3247, 0.6691, 0.6032], ["O", 0.0947, 0.0335, 0.655], ["O", 0.5388, 0.0065, 0.4379], ["Sr", 0.2443, 0.6308, 0.5009], ["O", 0.446, 0.7706, 0.9602], ["O", 0.9154, 0.4601, 0.6575], ["Sr", 0.3198, 0.8921, 0.6652], ["O", 0.2058, 0.7223, 0.4336], ["O", 0.2764, 0.4675, 0.9569], ["O", 0.6363, 0.4033, 0.4899], ["O", 0.6426, 0.1765, 0.6766], ["O", 0.7314, 0.5486, 0.6196], ["O", 0.7686, 0.969, 0.9572], ["O", 0.4207, 0.2971, 0.6768], ["Si", 0.8165, 0.5759, 0.6577], ["O", 0.4981, 0.1145, 0.8856], ["O", 0.128, 0.1358, 0.405], ["O", 0.321, 0.8305, 0.5128], ["Si", 0.9005, 0.1013, 0.5401], ["Si", 0.5512, 0.2461, 0.7835], ["O", 0.9858, 0.8483, 0.7665], ["Sr", 0.6338, 0.6546, 0.5627], ["O", 0.8559, 0.1199, 0.5841], ["Si", 0.0133, 0.5284, 0.8699], ["O", 0.6959, 0.2361, 0.7692], ["O", 0.9851, 0.809, 0.9574], ["O", 0.731, 0.9822, 0.72], ["Si", 0.0601, 0.4222, 0.7916], ["O", 0.7951, 0.5091, 0.9582], ["Si", 0.0352, 0.1177, 0.6886], ["O", 0.1281, 0.1284, 0.9858], ["O", 0.1885, 0.4291, 0.769], ["O", 0.0328, 0.0549, 0.7319], ["O", 0.242, 0.6028, 0.571], ["O", 0.766, 0.795, 0.4277], ["O", 0.4596, 0.1281, 0.7812], ["O", 0.0792, 0.4024, 0.8865], ["Si", 0.6142, 0.155, 0.8602], ["O", 0.4932, 0.8511, 0.8264], ["O", 0.136, 0.6378, 0.9849], ["Sr", 0.8243, 0.6964, 0.9178], ["Si", 0.1218, 0.2788, 0.8618], ["Sr", 0.2745, 0.6783, 0.9215], ["Si", 0.4873, 0.1634, 0.6717], ["Sr", 0.2461, 0.2219, 0.6341], ["O", 0.8721, 0.3682, 0.3968], ["O", 0.732, 0.5617, 0.6971], ["O", 0.0405, 0.1656, 0.532], ["O", 0.3189, 0.026, 0.9558], ["O", 0.036, 0.7611, 0.5053], ["O", 0.3329, 0.8215, 0.5921], ["Sr", 0.3641, 0.4651, 0.8206], ["Sr", 0.1461, 0.962, 0.4919], ["O", 0.6569, 0.0355, 0.8331], ["O", 0.9427, 0.7481, 0.5762], ["O", 0.3124, 0.702, 0.8001], ["O", 0.3134, 0.1757, 0.4949], ["O", 0.0091, 0.9602, 0.4359], ["Sr", 0.3135, 0.2576, 0.9299], ["Si", 0.381, 0.7526, 0.8393], ["O", 0.2675, 0.306, 0.4327], ["O", 0.6248, 0.6297, 0.3997], ["O", 0.8803, 0.1416, 0.6811], ["O", 0.1712, 0.9814, 0.7915], ["Si", 0.3808, 0.8826, 0.5513], ["Si", 0.3556, 0.1607, 0.5412], ["Sr", 0.5188, 0.5652, 0.6707], ["O", 0.5043, 0.2932, 0.9598], ["O", 0.1516, 0.3552, 0.5016], ["Si", 0.1028, 0.9344, 0.753], ["O", 0.9369, 0.2373, 0.9612], ["O", 0.4485, 0.7432, 0.7073], ["O", 0.7379, 0.2102, 0.8789], ["Si", 0.6433, 0.8796, 0.8344], ["O", 0.4165, 0.6338, 0.8645], ["O", 0.571, 0.2711, 0.8312], ["Si", 0.744, 0.0612, 0.6809], ["Sr", 0.5961, 0.1755, 0.48], ["Sr", 0.8174, 0.3559, 0.7167], ["O", 0.0641, 0.5368, 0.8238], ["Sr", 0.6017, 0.8127, 0.4751], ["Si", 0.279, 0.3142, 0.4783], ["O", 0.3169, 0.0233, 0.5545], ["O", 0.7232, 0.2259, 0.4288], ["O", 0.4277, 0.0665, 0.702], ["O", 0.7346, 0.9771, 0.6436], ["O", 0.2522, 0.6686, 0.6446], ["Si", 0.9209, 0.7977, 0.533], ["Sr", 0.2657, 0.6631, 0.7327], ["O", 0.3766, 0.8698, 0.4054], ["Sr", 0.8513, 0.3553, 0.4693], ["O", 0.999, 0.5134, 0.4358], ["O", 0.269, 0.2906, 0.8544], ["O", 0.9378, 0.9551, 0.535], ["O", 0.4784, 0.366, 0.768]]}, "structure_after_r2scan": {"lattice_angstrom": [[10.88, 0.0, 0.0], [0.0, 10.88, 0.0], [0.0, 0.0, 34.812]], "sites_fractional": [["Si", 0.0284, 0.0204, 0.3929], ["Si", 0.227, 0.2344, 0.39], ["Si", 0.9772, 0.4756, 0.3912], ["Si", 0.2684, 0.7707, 0.3927], ["Si", 0.482, 0.976, 0.3954], ["Si", 0.7652, 0.2626, 0.3873], ["Si", 0.5245, 0.5201, 0.389], ["Si", 0.7215, 0.7353, 0.3864], ["Si", 0.1232, 0.3766, 0.3518], ["Si", 0.3788, 0.1251, 0.3559], ["Si", 0.1306, 0.8787, 0.352], ["Si", 0.3716, 0.6244, 0.3538], ["Si", 0.6251, 0.3747, 0.3504], ["Si", 0.8773, 0.117, 0.3532], ["Si", 0.6156, 0.8782, 0.3503], ["Si", 0.8746, 0.6251, 0.3517], ["Si", 0.9981, 0.2473, 0.3129], ["Si", 0.2543, 0.0038, 0.313], ["Si", 0.0022, 0.7522, 0.3134], ["Si", 0.2502, 0.5006, 0.3132], ["Si", 0.4979, 0.2483, 0.3133], ["Si", 0.7496, 0.9987, 0.3129], ["Si", 0.4954, 0.7475, 0.3123], ["Si", 0.7507, 0.5002, 0.3118], ["Si", 0.125, 0.125, 0.2735], ["Si", 0.375, 0.375, 0.2735], ["Si", 0.125, 0.625, 0.2735], ["Si", 0.375, 0.875, 0.2735], ["Si", 0.625, 0.125, 0.2735], ["Si", 0.875, 0.375, 0.2735], ["Si", 0.625, 0.625, 0.2735], ["Si", 0.875, 0.875, 0.2735], ["Si", 0.0, 0.0, 0.2344], ["Si", 0.25, 0.25, 0.2344], ["Si", 0.0, 0.5, 0.2344], ["Si", 0.25, 0.75, 0.2344], ["Si", 0.5, 0.0, 0.2344], ["Si", 0.75, 0.25, 0.2344], ["Si", 0.5, 0.5, 0.2344], ["Si", 0.75, 0.75, 0.2344], ["Si", 0.125, 0.375, 0.1953], ["Si", 0.375, 0.125, 0.1953], ["Si", 0.125, 0.875, 0.1953], ["Si", 0.375, 0.625, 0.1953], ["Si", 0.625, 0.375, 0.1953], ["Si", 0.875, 0.125, 0.1953], ["Si", 0.625, 0.875, 0.1953], ["Si", 0.875, 0.625, 0.1953], ["Si", 0.0, 0.25, 0.1563], ["Si", 0.25, 0.0, 0.1563], ["Si", 0.0, 0.75, 0.1563], ["Si", 0.25, 0.5, 0.1563], ["Si", 0.5, 0.25, 0.1563], ["Si", 0.75, 0.0, 0.1563], ["Si", 0.5, 0.75, 0.1563], ["Si", 0.75, 0.5, 0.1563], ["Si", 0.125, 0.125, 0.1172], ["Si", 0.375, 0.375, 0.1172], ["Si", 0.125, 0.625, 0.1172], ["Si", 0.375, 0.875, 0.1172], ["Si", 0.625, 0.125, 0.1172], ["Si", 0.875, 0.375, 0.1172], ["Si", 0.625, 0.625, 0.1172], ["Si", 0.875, 0.875, 0.1172], ["Si", 0.0041, 0.9949, 0.0785], ["Si", 0.2443, 0.2571, 0.0779], ["Si", 0.9945, 0.5036, 0.0771], ["Si", 0.2508, 0.752, 0.0775], ["Si", 0.4975, 0.0004, 0.0782], ["Si", 0.7492, 0.2531, 0.0782], ["Si", 0.4985, 0.4994, 0.0781], ["Si", 0.7504, 0.7524, 0.0771], ["Si", 0.1147, 0.3773, 0.0369], ["Si", 0.3711, 0.1308, 0.0409], ["Si", 0.1308, 0.8785, 0.0365], ["Si", 0.3705, 0.6205, 0.0392], ["Si", 0.6275, 0.3818, 0.038], ["Si", 0.8758, 0.1201, 0.0424], ["Si", 0.6189, 0.8735, 0.0383], ["Si", 0.8783, 0.6344, 0.0361], ["Si", 0.0065, 0.225, 0.0011], ["Si", 0.2357, 0.0292, 0.9988], ["Si", 0.0244, 0.7423, 0.9957], ["Si", 0.2236, 0.5213, 0.9993], ["Si", 0.5156, 0.2348, 0.0028], ["Si", 0.7332, 0.0199, 0.0029], ["Si", 0.5102, 0.7262, 0.9999], ["Si", 0.7301, 0.5308, 0.9987], ["O", 0.0523, 0.2797, 0.8157], ["O", 0.7178, 0.8012, 0.7877], ["O", 0.4543, 0.603, 0.6012], ["Sr", 0.8274, 0.7151, 0.7299], ["Sr", 0.8273, 0.0009, 0.7728], ["O", 0.6237, 0.6334, 0.9883], ["O", 0.9443, 0.4219, 0.7663], ["O", 0.4181, 0.0625, 0.6325], ["O", 0.106, 0.1327, 0.8795], ["O", 0.9029, 0.4717, 0.8704], ["Sr", 0.3103, 0.1915, 0.7481], ["Si", 0.5088, 0.476, 0.4777], ["O", 0.4973, 0.6127, 0.4945], ["O", 0.4881, 0.4637, 0.4311], ["Sr", 0.9213, 0.8893, 0.6203], ["Sr", 0.5063, 0.8684, 0.7493], ["Sr", 0.7309, 0.2779, 0.9416], ["O", 0.5208, 0.8686, 0.5472], ["Sr", 0.1205, 0.754, 0.8268], ["O", 0.4932, 0.1812, 0.5494], ["O", 0.0847, 0.6271, 0.8865], ["O", 0.244, 0.2383, 0.5633], ["O", 0.1747, 0.8179, 0.7197], ["O", 0.7731, 0.7495, 0.5141], ["Sr", 0.5968, 0.0283, 0.5906], ["Sr", 0.8204, 0.3266, 0.5921], ["Si", 0.1105, 0.275, 0.542], ["O", 0.7346, 0.774, 0.8676], ["O", 0.061, 0.2241, 0.6898], ["O", 0.0262, 0.3626, 0.5674], ["Sr", 0.5146, 0.98, 0.9456], ["Sr", 0.8191, 0.3243, 0.8269], ["Sr", 0.9733, 0.7384, 0.4343], ["O", 0.8087, 0.1825, 0.5155], ["Sr", 0.0486, 0.5746, 0.6034], ["Sr", 0.9644, 0.0307, 0.9298], ["O", 0.3035, 0.8129, 0.8611], ["Sr", 0.3559, 0.0243, 0.8384], ["O", 0.3766, 0.4048, 0.4915], ["O", 0.8931, 0.6786, 0.6566], ["O", 0.6271, 0.1302, 0.9956], ["Si", 0.3143, 0.6491, 0.597], ["O", 0.0858, 0.0111, 0.6541], ["O", 0.5376, 0.0082, 0.4372], ["Sr", 0.2346, 0.6237, 0.4946], ["O", 0.4484, 0.7746, 0.9607], ["O", 0.9057, 0.4323, 0.647], ["Sr", 0.3036, 0.858, 0.6629], ["O", 0.2028, 0.7255, 0.4316], ["O", 0.2765, 0.4695, 0.9592], ["O", 0.6294, 0.4042, 0.4922], ["O", 0.6162, 0.12, 0.6763], ["O", 0.7183, 0.5398, 0.6162], ["O", 0.7651, 0.9915, 0.9585], ["O", 0.3939, 0.2449, 0.6815], ["Si", 0.814, 0.5517, 0.6527], ["O", 0.5327, 0.0628, 0.883], ["O", 0.1276, 0.1311, 0.4043], ["O", 0.3095, 0.8236, 0.5094], ["Si", 0.8949, 0.0933, 0.5407], ["Si", 0.5788, 0.2073, 0.7837], ["O", 0.9967, 0.8285, 0.7717], ["Sr", 0.621, 0.6467, 0.5574], ["O", 0.8502, 0.1028, 0.5852], ["Si", 0.0473, 0.4982, 0.8676], ["O", 0.7198, 0.2074, 0.766], ["O", 0.9766, 0.8005, 0.9557], ["O", 0.7169, 0.9254, 0.7172], ["Si", 0.0736, 0.4066, 0.7877], ["O", 0.7784, 0.4862, 0.9572], ["Si", 0.0143, 0.0849, 0.6877], ["O", 0.122, 0.1298, 0.9875], ["O", 0.2016, 0.406, 0.7646], ["O", 0.0297, 0.0193, 0.7301], ["O", 0.2324, 0.5864, 0.564], ["O", 0.7646, 0.7957, 0.4261], ["O", 0.4953, 0.0834, 0.7808], ["O", 0.1325, 0.3776, 0.8803], ["Si", 0.6523, 0.1051, 0.8601], ["O", 0.5183, 0.8159, 0.8279], ["O", 0.1313, 0.6365, 0.985], ["Sr", 0.8469, 0.6559, 0.9149], ["Si", 0.143, 0.2476, 0.8538], ["Sr", 0.2915, 0.6677, 0.9222], ["Si", 0.4609, 0.1127, 0.6747], ["Sr", 0.2223, 0.1984, 0.6368], ["O", 0.872, 0.368, 0.3972], ["O", 0.7389, 0.5322, 0.6935], ["O", 0.0421, 0.1423, 0.5341], ["O", 0.296, 0.0146, 0.9567], ["O", 0.025, 0.7594, 0.5009], ["O", 0.323, 0.8025, 0.5878], ["Sr", 0.3743, 0.4385, 0.8186], ["Sr", 0.1395, 0.9559, 0.488], ["O", 0.6973, 0.9882, 0.8323], ["O", 0.9343, 0.7403, 0.5715], ["O", 0.336, 0.6789, 0.7975], ["O", 0.3207, 0.168, 0.4953], ["O", 0.0011, 0.9602, 0.434], ["Sr", 0.2654, 0.2595, 0.9387], ["Si", 0.4002, 0.723, 0.8383], ["O", 0.2693, 0.2959, 0.4319], ["O", 0.6209, 0.63, 0.4013], ["O", 0.8591, 0.0883, 0.6819], ["O", 0.2033, 0.9638, 0.7827], ["Si", 0.3715, 0.8703, 0.5481], ["Si", 0.3533, 0.1517, 0.5422], ["Sr", 0.5259, 0.5538, 0.6639], ["O", 0.479, 0.2589, 0.9584], ["O", 0.148, 0.3333, 0.4996], ["Si", 0.1102, 0.905, 0.7512], ["O", 0.9398, 0.2416, 0.9601], ["O", 0.4396, 0.7081, 0.7033], ["O", 0.7706, 0.1641, 0.8812], ["Si", 0.6721, 0.8333, 0.8311], ["O", 0.4265, 0.6031, 0.8638], ["O", 0.6111, 0.2219, 0.8311], ["Si", 0.7234, 0.0107, 0.6793], ["Sr", 0.5972, 0.1725, 0.4809], ["Sr", 0.8523, 0.3272, 0.7108], ["O", 0.0893, 0.5171, 0.8209], ["Sr", 0.5935, 0.8059, 0.4702], ["Si", 0.279, 0.3024, 0.4774], ["O", 0.3147, 0.0127, 0.5534], ["O", 0.7233, 0.2293, 0.4302], ["O", 0.4069, 0.0163, 0.7058], ["O", 0.7176, 0.9323, 0.6406], ["O", 0.2398, 0.6437, 0.638], ["Si", 0.9082, 0.7903, 0.5284], ["Sr", 0.2662, 0.6227, 0.7315], ["O", 0.3783, 0.8683, 0.4053], ["Sr", 0.8472, 0.3656, 0.4691], ["O", 0.0017, 0.5131, 0.4355], ["O", 0.2829, 0.2419, 0.8385], ["O", 0.9123, 0.9481, 0.53], ["O", 0.4929, 0.323, 0.7723]]}, "definitions": "The barrier for holes is the channel's valence edge less the insulator's, and that for electrons is the insulator's conduction edge less the channel's. By our own rule, the glass's valence edge passes over one filled level for every 20 anions, which in oxides usually puts it 0.2 to 0.7 eV under the highest, and with nitrogen can put it further. Its conduction edge passes over up to as many empty levels that are spread over fewer than ten atoms.", "run_times": ["r²SCAN and HSE06 on the channel's crystal in our DFT code (8 atoms): 26 s on 16 vCPUs (Intel Xeon).", "melt, quench and vibrations of the glass with PET-MAD, 6 runs (108 atoms): 1,565 to 3,192 s each on 4 vCPUs (AMD EPYC).", "r²SCAN relaxation of the glass in our DFT code, 6 runs (108 atoms): 127 to 496 s each on 16 vCPUs (AMD EPYC, Intel Xeon).", "levels of the glass in our DFT code, once with HSE06 and twice with dielectric-dependent PBE0, 6 runs (108 atoms): 203 to 370 s each on 16 vCPUs (AMD EPYC, Intel Xeon).", "melt and quench of the insulator on the channel with PET-MAD, 10 runs (224 atoms): 616 to 2,102 s each on 16 vCPUs (AMD EPYC, Intel Xeon).", "r²SCAN relaxation of the stack in our DFT code, 10 runs (224 atoms): 123 to 232 s each on 16 vCPUs (AMD EPYC, Intel Xeon)."]}